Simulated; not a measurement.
{"formula": "Ti2Si3", "space_group": "Fmmm", "property": "plasma frequency and Fermi velocity", "method": {"name": "r²SCAN", "program": "The DFT code and BoltzTraP2 26.3.1", "known_error": "In our tests on 28 metals, its plasma frequencies missed the measured ones by 13% in the median and were mostly too high, most of all in the magnets Fe and FeSn, at 1.7 and 2.6 times the measured."}, "notes": ["BoltzTraP2 interpolated the bands from 1586 irreducible k-points. The sums over the Fermi surface are at 300 K, without spin–orbit coupling. The plasma frequency is Drude's, unscreened. All electrons are taken to have one mean free path λ, which isn't calculated. Correlations that make electrons heavier are left out."], "values": {"plasma_frequency_eV": 2.34, "rms_fermi_velocity_1e5_m_per_s": 3.89, "resistivity_times_mean_free_path_1e-16_ohm_m2": 36.1, "lowest_plasma_frequency_eV": 2.11, "highest_plasma_frequency_eV": 2.63, "resistivity_times_mean_free_path_along_best_axis_1e-16_ohm_m2": 29.4, "resistivity_times_mean_free_path_along_worst_axis_1e-16_ohm_m2": 43.6}, "structure": {"cell": {"a": 6.894, "b": 7.053, "c": 12.04}, "sites": [["Ti", "8f", 0.25, 0.25, 0.25], ["Ti", "8h", 0, 0.2211, 0], ["Si", "8i", 0, 0, 0.187], ["Si", "16n", 0.1952, 0, 0.4037]], "relaxed_in": "r²SCAN", "starting_structure": "a calculated one from the Alexandria database"}, "ground_state": {"method": "r²SCAN", "program": "dft", "energy_above_hull_meV_per_atom": 98, "magnetic_order": "none"}, "notes_on_the_results": {"notes": ["The plasma frequency is 2.63 eV along b, 2.27 along c and 2.11 along a, with a root mean square of 2.34. On their own k-mesh, these sums have 0.20 states per eV and atom at the Fermi level.", "The resistivity times λ is 29.4 × 10⁻¹⁶ Ω m² along b, 38.1 along c and 43.6 along a, with a harmonic mean of 36.1."]}, "run_times": {"this_property": ["r²SCAN single point with band energies (10 atoms, 288 k-points, bands at 102 k-points): 24 s on 4 vCPUs (AMD EPYC).", "r²SCAN single point with band energies, 6 runs (10 atoms, 288 k-points): from 10 s (bands at 320 k-points) to 27 s (bands at 1,586 k-points) on 16 vCPUs (AMD EPYC), summing to 90 s.", "BoltzTraP2, band interpolation and Boltzmann transport, 4 runs (10 atoms): from 3 s (4 bands, 102 irreducible k-points) to 13 s (4 bands, 1,586 irreducible k-points) on 4 vCPUs (AMD EPYC), summing to 24 s.", "Together these used 27 vCPU-minutes."]}}